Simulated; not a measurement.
{"formula": "Fr2CeAgI6", "space_group": "Fm-3m", "property": "refractive index and optical absorption", "method": {"name": "r²SCAN+U by independent particles, moved to HSE06's gap, without excitons, local fields, phonons or spin–orbit coupling", "program": "dft", "known_error": "We have no test on magnets, and in our tests on 54 other crystals with direct gaps over 1.2 eV, it missed the refractive index measured below the gap by 3% on average."}, "notes": ["In a magnet one shift for all transitions is crude, and those within an ion's own shell, which colour many such crystals, are missing. If p, d or f levels of I form a band edge, spin–orbit coupling mixes them, which can brighten a weak or forbidden transition, though not one that parity forbids. r²SCAN+U misplaces the f levels of Ce, so the transitions from or to them are unreliable.", "Spin–orbit coupling, which is left out, splits a partly filled f shell, and may change the gap and this spectrum markedly.", "The onsets share the error of HSE06's gap. We have no test on such magnets, and in our tests on 44 magnetic insulators of 3d metals HSE06 missed the measured gap by 0.7 eV on average.", "The remaining notes are on the crystal's structure and ground state.", "Nearly all the compounds of Fr from which the hull is built are copies of like elements' compounds, so a missing competing phase is likelier than usual.", "In our tests on UO₂, CeO₂ and CeF₃, the gap in r²SCAN+U was about 1 to 3 eV too narrow (against the measured gaps in Chen and Kaltsoyannis, J. Phys. Chem. C 126, 11426, 2022; Lukens et al., Chemical Science, 2023; and Itoh et al., Journal of Luminescence, 2009).", "r²SCAN+U can choose the wrong magnetic order, or give one to a crystal that really has none."], "caution": "The crystal's structure or ground state is in some doubt; see the notes after the results.", "structure": {"cell": {"a": 12.316}, "sites": [["Fr", "8c", 0.25, 0.25, 0.25], ["Ag", "4a", 0, 0, 0], ["Ce", "4b", 0.5, 0.5, 0.5], ["I", "24e", 0.2461, 0, 0]], "relaxed_in": "r²SCAN+U (U = 1 eV on Ce)", "starting_structure": "a guess, made by putting other elements into another crystal's structure, with its cell estimated from like compounds, by learned potentials and a fit to DFT's volumes"}, "values": {"refractive_index_at_long_wavelengths": 1.87, "electronic_permittivity": 3.49, "refractive_index_at_589_nm": 1.91, "abbe_number": 28, "onset_of_direct_absorption_at_1_per_μm_eV": 4.44, "onset_above_band_gap_eV": 0.65, "onset_of_direct_absorption_at_10_per_μm_eV": 5.5, "direct_absorption_at_589_nm_per_μm": 0, "efficiency_of_an_ideal_solar_cell_0.5_μm_thick_by_direct_absorption_percent": 0.0}, "ground_state": {"method": "r²SCAN+U", "program": "dft", "energy_above_hull_meV_per_atom": 9, "magnetic_order": "ferromagnetic", "kind_of_order_is_decided_in_this_method": false}, "notes_on_the_results": {"notes": ["Every transition is moved up by 1.91 eV, which makes the least direct gap 3.94 eV, as in HSE06. The band gap in HSE06 is 3.79 eV, and without a phonon or the flip of a spin nothing is absorbed between the two.", "The transition across r²SCAN+U's least direct gap, at L, is forbidden or nearly so: its Kane energy 2|p|²/m is under 0.01 eV. The first transition at that point whose mean Kane energy is 1 eV or more lies 1.55 eV higher.", "Direct absorption that is under 1 per μm, but can still matter in a thick piece, begins at the least direct gap of 3.94 eV.", "Up to 11 eV, the mean ε₂, smoothed by 0.1 eV, has peaks of 4.6 at 6.4 eV and 5.2 at 8.6 eV.", "The remaining notes are on the crystal's structure and ground state.", "The magnetic order is undecided, since the lowest states are too close to rank with confidence. The spins lie 8.7 Å or more apart and hardly couple, so they would be paramagnetic at all but the lowest temperatures."]}, "run_times": {"this_property": ["HSE06 single point with band energies (10 atoms, 2×2×2 k-mesh, bands at 1 k-point, spin-polarised): 88 s on 32 vCPUs (Intel Xeon).", "r²SCAN+U single point with independent-particle optics, 2 runs (10 atoms, 108 k-points, spin-polarised): 2.4 min (1 k-point for the optics, 36 empty bands) and 24 min (89 empty bands, k·p interpolation between the k-points) on 4 vCPUs (Intel Xeon).", "Together these used 2.5 vCPU-hours."]}}